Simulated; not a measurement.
{"formula": "Zn2Sn2SbP3", "space_group": "C2", "property": "band gap under pressure", "method": {"name": "r²SCAN+rVV10, from cells of slightly less and more volume with the shape and atoms relaxed, at 0 K", "program": "dft", "known_error": "In our tests of r²SCAN on nine mostly stiff crystals without moments, the gap's dE/d ln V was on average 1.0 eV from the measured one and its dE/dP 7 meV per GPa, though a soft crystal's error per GPa can be many times that."}, "notes": ["The slopes leave out spin–orbit coupling, which can change them.", "The remaining notes are on the crystal's structure and ground state.", "Without spin–orbit coupling, a narrow gap in r²SCAN+rVV10 of a compound of Sb, Te, Hg or Tl can be too wide as well as too narrow."], "caution": "Some of these results are doubtful; see the notes after them.", "structure": {"cell": {"a": 12.957, "b": 5.784, "c": 5.799, "beta": 116.56}, "sites": [["Zn", "4c", 0.1353, 0, 0.8619], ["Sn", "4c", 0.1284, 0.5349, 0.3912], ["Sb", "2a", 0, 0.2332, 0], ["P", "2b", 0, 0.7947, 0.5], ["P", "4c", 0.25, 0.2703, 0.7678]], "relaxed_in": "r²SCAN+rVV10", "starting_structure": "a calculated one from the Open Quantum Materials Database"}, "values": {"gap_slope_with_pressure_meV_per_GPa": null, "gap_slope_with_log_volume_eV": null, "least_direct_gap_slope_with_log_volume_eV": null, "hydrostatic_bulk_modulus_GPa": 67.9}, "ground_state": {"method": "r²SCAN+rVV10", "program": "dft", "energy_above_hull_meV_per_atom": 32, "band_gap_eV": 0.68, "band_gap_with_spin_orbit_eV": 0.62, "magnetic_order": "none"}, "notes_on_the_results": {"notes": ["With 2% less and more volume (steps of 0.02 in ln V), and the shape and atoms relaxed, the pressure changes by +1.42 and −1.30 GPa, which is a bulk modulus of 67.9 GPa. Each 1% of volume changes a by 0.33%, b by 0.33% and c by 0.34%, and the angles too.", "The r²SCAN+rVV10 gap changes by +57 meV when squeezed and by −67 meV when stretched. Those make no single slope. The squeezed side alone gives a dE/d ln V of −2.85 eV and the stretched side −3.34, and neither counts as a result.", "The least direct gap changes by +57 meV when squeezed and by −67 meV when stretched. Those make no single slope. The squeezed side alone gives a dE/d ln V of −2.85 eV and the stretched side −3.34, and neither counts as a result."]}, "run_times": {"this_property": ["r²SCAN+rVV10 relaxation in a fixed cell, 7 runs (8 atoms, 200 k-points): from 12 s (3 steps) to 23 s (5 steps) on 16 vCPUs (AMD EPYC), summing to 1.9 min.", "r²SCAN+rVV10 single point with band energies, 3 runs (8 atoms, 128 k-points, bands at 48 k-points): 15 to 20 s each on 4 vCPUs (AMD EPYC), summing to 54 s.", "Together these used 34 vCPU-minutes."]}}